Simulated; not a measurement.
{"step": "CH3CH* → CH3* + CH*", "face": "RuAl(110)", "about": "Part of a network of reactions for the thermal atomic layer deposition of RuAl on itself. The slab was cut from the crystal at rev-vdW-DF2's lattice (a = 2.993 Å), and is 6.3 Å thick, with its lowest 50% of atoms held and Al and Ru outermost. In rev-vdW-DF2 its surface energy is 42% above that of the lowest face that was tried, (100), at chemical potentials midway between those of the film's equilibria with its two neighbouring solids. In rev-vdW-DF2's tests of this slab with Cl, CO and an adatom, a finer k-mesh than the energies' moved an energy of adsorption by up to 0.007 eV (0.4%), a wider cell (where the site was the same) by 0.01 eV (0.6%), and more held layers by 0.05 eV (2.7%), where the percentages are of those energies' mean size. The clean slab has no moment in rev-vdW-DF2, but r²SCAN+rVV10 has a magnetic state that is 1 meV an atom lower, which isn't used.", "method": "Plane-wave PAW DFT in our DFT code. rev-vdW-DF2 made the structures and vibrations, from starts that learned potentials proposed, and r²SCAN+rVV10, optB88-vdW and RPBE are single points on those structures. optB88-vdW is close kin to rev-vdW-DF2, so their agreement shows little, and RPBE has no dispersion, so it binds large fragments too weakly. A star marks what is adsorbed. Each fragment is alone in its cell on a clean face, where a film that grows is crowded and rough. Energies are electronic, with no zero-point energy unless they say so. The slab is Al32Ru32, with its lowest 32 atoms held, in a cell of 1.01 nm² by 22.5 Å, with a dipole correction. Its k-mesh is 2×2 shifted for structures and 3×3 for energies, which are extrapolated from a Gaussian smearing of 0.2 eV. Each energy had a search for lower electronic states. rev-vdW-DF2's also tested for a magnet, and the other methods have spin only where it found one. Wavenumbers are with the slab held still, so by the reduced mass the stretch of a bond to one of its atoms is too low, by up to about half where that atom is much the lighter. Reactants and products are each at their lowest found, and apart, from runs that aren't among those timed here. Atoms count as bonded within 1.22 times the sum of their covalent radii plus 0.1 Å, and hollows of different stacking aren't told apart.", "search": "The learned potential PET-MAD began 18 scans and 40 guesses with the bonds half made, and refined the lowest, which it also tried at 24 other places. Another learned potential climbed from 32 copies of the lowest tops. DFT tried 2 of the lowest paths, and a lower one may exist. Moves between sites and conformers are taken to be faster than the step. One calculator jumped between all these structures, which is the likely cause of any warning on its trajectory's energy.", "known_errors": ["Against 15 barriers of small molecules on Ru, Rh, Ir and NiAl, derived from measurements (three are those of functionals that match molecular beams, one of them RPBE), the mean absolute error was 0.41 eV (46% of the mean size) in rev-vdW-DF2, 0.50 (55%) in r²SCAN+rVV10, 0.35 (39%) in optB88-vdW and 0.16 (18%) in RPBE. On average rev-vdW-DF2 put the 7 from the gas 0.56 eV (77%) too low, the 5 splittings on the surface 0.29 eV (31%) too low and the 3 recombinations 0.28 eV (22%) too high. In rev-vdW-DF2, 29 differences between them of over 0.2 eV (0.87 on average) were 58% off, and 86% had the right sign. So rev-vdW-DF2 missed our pass mark (0.2 eV and 25%, with differences under 50% off and 85% right in sign). RPBE met it. Trends between faces are barely tested. No measured case had a halogen, a precursor or a large ligand, or was on Mo or a silicide.", "A random 162 steps were searched again on PET-MAD alone, about three times as hard and from another seed. In rev-vdW-DF2 its top was over 0.1 eV lower (about 14% of a typical barrier) in 24, and that much higher in 11. Only 10 of the lower ones were converged saddles that lead to the products, and those were at most 0.5 eV lower.", "As a test of the program alone, VASP made r²SCAN+rVV10 single points on the same structures for 1099 steps of smaller fragments without spin. Its barriers differed from our DFT code's by a mean 0.004 eV (0.6% of their mean size), and by at most 0.03."], "outcome": "The top is a saddle that was converged on DFT's forces, with a negative curvature along its mode. DFT relaxations from its two sides gave the structures before and after it. Those could stop at 0.05 eV/Å, so either may be a shelf and no true minimum.", "top_above_the_reactants_eV": {"rev-vdW-DF2": 0.99, "r²SCAN+rVV10": 1.06, "optB88-vdW": 0.96, "RPBE": 0.95, "range": "0.11 eV, 11% of their mean size (0.10 eV without RPBE)"}, "reaction_energy_eV": {"rev-vdW-DF2": -0.26, "r²SCAN+rVV10": -0.37, "optB88-vdW": -0.22, "RPBE": -0.18, "range": "0.19 eV, 74% of their mean size (0.15 eV without RPBE)", "signs": "agree"}, "rates": {"about": "By transition-state theory, at kT/h over the highest in free energy of the top and the two sides, with no tunnelling, diffusion or count of equivalent paths. Where two fragments meet, a constant is per site, and is to be multiplied by both coverages. The adsorbate's atoms vibrate harmonically on a rigid slab, with imaginary modes and those under 50 cm⁻¹ raised to that, which understates the entropy of what is loosely bound.", "°C": [200, 300, 400], "forward": {"rev-vdW-DF2_zero_point_change_to_the_top_eV": -0.05, "rev-vdW-DF2_prefactor_over_the_top_at_300_°C_per_s": "2.4e+13", "log10_rate_constant_per_s": {"rev-vdW-DF2": [3.3, 5.2, 6.5], "r²SCAN+rVV10": [2.5, 4.5, 5.9], "optB88-vdW": [3.6, 5.4, 6.7], "RPBE": [3.8, 5.5, 6.8], "range": [1.3, 1.0, 0.9], "range_without_RPBE": [1.1, 0.9, 0.8]}}, "backward": {"rev-vdW-DF2_zero_point_change_to_the_top_eV": 0.06, "rev-vdW-DF2_prefactor_over_the_top_at_300_°C_per_s": "8.8e+12", "log10_rate_constant_per_s": {"rev-vdW-DF2": [-1.0, 1.4, 3.1], "r²SCAN+rVV10": [-2.9, -0.1, 1.8], "optB88-vdW": [-0.3, 2.0, 3.6], "RPBE": [0.3, 2.5, 4.1], "range": [3.2, 2.6, 2.3], "range_without_RPBE": [2.6, 2.1, 1.8]}}}, "in_rev-vdW-DF2": {"apart": {"CH3CH*": "C to 1 Al and 2 Ru; C to 1 Ru; H to 1 Ru", "CH3*": "C to 1 Al and 2 Ru", "CH*": "C to 2 Al and 2 Ru"}, "along_the_path": {"before": {"eV_against_the_top_on_the_structures_mesh": -0.97, "parting_C1–C3_Å": 1.5, "bonded": "C to 1 Al and 2 Ru; C to 1 Ru; H to 1 Ru"}, "top": {"eV_against_the_top_on_the_structures_mesh": 0.0, "parting_C1–C3_Å": 1.98, "bonded": "C to 1 Al and 2 Ru; C to 1 Ru"}, "after": {"eV_against_the_top_on_the_structures_mesh": -1.1, "parting_C1–C3_Å": 2.97, "bonded": "C to 1 Al and 2 Ru; C to 2 Ru; H to 1 Ru"}}, "at_the_top": {"bonds_to_the_slab_Å": {"C1–Ru(s)": [1.97, 1.97], "C1–Al(s)": [2.25], "C3–Ru(s)": [2.33]}, "own_bonds_Å": {"C1–H2": 1.1, "C3–H4": 1.1, "C3–H5": 1.1, "C3–H6": 1.09}, "bader_charge_e": -0.69, "bader_charges_e": {"C1": -0.67, "H2": 0.07, "C3": -0.17, "H4": 0.03, "H5": 0.03, "H6": 0.03}, "work_function_eV": {"clean": 4.91, "with_it": 4.57}, "d_band_centre_of_the_bonded_atoms_when_clean_eV": -0.83, "largest_move_of_a_slab_atom_Å": 0.2, "wavenumbers_cm-1": "509i 102 174 229 319 376 534 637 701 803 1009 1152 1381 1391 2917 2927 3012 3079", "structure_Å": "C1 0.00 0.00 1.35; H2 -0.65 0.03 2.24; C3 1.50 0.67 2.45; H4 2.50 1.10 2.30; H5 1.63 -0.32 2.91; H6 0.92 1.34 3.09; Al(s) -1.39 1.08 -0.05; Ru(s) -0.43 -1.44 0.07; Ru(s) 1.22 1.00 0.16"}}, "run_times": ["a search for a fragment's poses with the learned potential PET-MAD (70 atoms): 181 s on 16 vCPUs (Intel Xeon).", "a search for a step's saddles with the learned potential PET-MAD (70 atoms): 657 s on 16 vCPUs (AMD EPYC).", "rev-vdW-DF2 search for a saddle and its ends in our DFT code, with the learned potential PET-MAD choosing the steps (70 atoms): 577 s on 16 vCPUs (AMD EPYC).", "rev-vdW-DF2 relaxation of a slab in our DFT code (64 atoms): 22 s on 16 vCPUs (AMD EPYC).", "rev-vdW-DF2 single point on a slab in our DFT code, with a search for lower electronic states, 3 runs (64 to 70 atoms): 40 to 566 s each on 16 vCPUs (Intel Xeon).", "r²SCAN+rVV10 single point on a slab in our DFT code, with a search for lower electronic states, 2 runs (64 to 70 atoms): 60 to 74 s each on 16 vCPUs (AMD EPYC).", "optB88-vdW single point on a slab in our DFT code, with a search for lower electronic states, 2 runs (64 to 70 atoms): 42 to 61 s each on 16 vCPUs (Intel Xeon).", "RPBE single point on a slab in our DFT code, with a search for lower electronic states, 2 runs (64 to 70 atoms): 21 to 22 s each on 16 vCPUs (AMD EPYC, Intel Xeon).", "searches for saddles and their ends with a learned potential, and not DFT (70 atoms): 19 s on one shared H100.", "rev-vdW-DF2 force constants of an adsorbate by finite differences in our DFT code (70 atoms): 398 s on 16 vCPUs (Intel Xeon)."]}